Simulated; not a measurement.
{"formula": "Cu3VS4", "space_group": "P-43m", "property": "band gap", "method": {"name": "HSE06, without phonons or spin–orbit coupling, but for the values that name the coupling", "program": "dft", "known_error": "In our tests on nine compounds of Cu with an early transition metal, HSE06 was usually too wide, by 0.3 eV on average, and in two such oxides of Ag it was within 0.25."}, "notes": ["HSE06's band edges were sought on its k-mesh, at points where the ground state's bands lie at or near their edges, and where its own levels pointed to a narrower gap. So a place that symmetry doesn't fix is usually taken from those bands, and is only rough.", "Coordinates of k are in the reciprocal axes of the conventional cell."], "values": {"band_gap_eV": 2.04, "gap_type": "indirect", "valence_top_at": "R", "conduction_bottom_at": "X", "least_direct_gap_eV": 2.38, "least_direct_gap_at": "near k = (0.5, 0.5, 0.16)", "band_gap_with_spin_orbit_eV": 2.01}, "measured": ["The measured band gap is 1.3 eV, at an unstated temperature, by infrared absorption, taken here to be of the form with space group P-43m (quoted by Kehoe et al., Journal of Materials Chemistry C, 2015).", "The measured optical gap is 1.3 eV, at an unstated temperature, by infrared absorption, taken here to be of the form with space group P-43m (quoted by Kehoe et al., Journal of Materials Chemistry C, 2015).", "A measured gap includes the effects of vibrations and of spin–orbit coupling, which usually narrow it, and an optical one is lower again by the exciton's binding. Where the gap is indirect, a value that isn't said to be direct or indirect may be the lowest direct gap.", "A measured optical gap includes the effect of vibrations, which usually narrow it, by as much as 1 eV in the widest gaps. The exciton's binding lowers it too, and only some calculations include that. It can lie above a calculated one where the gap is indirect or forbidden, or where it is read from a Tauc plot, which depends on the kind of transition that is assumed.", "Measured: band gap 1.55 eV (powder, optical spectroscopy)."], "structure": {"cell": {"a": 5.377}, "sites": [["Cu", "3c", 0, 0.5, 0.5], ["V", "1b", 0.5, 0.5, 0.5], ["S", "4e", 0.2634, 0.2634, 0.2634]], "relaxed_in": "r²SCAN", "starting_structure": "a measured one from the Crystallography Open Database"}, "ground_state": {"method": "r²SCAN", "program": "dft", "energy_above_hull_meV_per_atom": 0, "band_gap_eV": 1.19, "magnetic_order": "none"}, "notes_on_the_results": {"notes": ["The gap with spin–orbit coupling is HSE06's, less the 0.03 eV that the coupling takes from the gap in r²SCAN on this structure."]}, "run_times": {"this_property": ["HSE06 single point with band energies (8 atoms, 5×5×5 k-mesh, bands at 4 k-points): 50 s on 16 vCPUs (Intel Xeon).", "r²SCAN+SOC single point with band energies (8 atoms, 54 k-points, with a search for the band edges): 44 s on 16 vCPUs (Intel Xeon).", "Together these used 25 vCPU-minutes.", "Of these, the runs added for a study of the band edges with spin–orbit coupling used 12 vCPU-minutes."]}}